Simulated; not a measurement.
{"series": "Knocking atoms off α-cristobalite SiO₂(101) with 4.9 Cl per nm², along the normal", "what_changes": "the kicked atoms", "about": "These values are gathered from the members' own records, and the series may have further members that aren't given here. A pair of members is compared in the methods that have both. The methods disagree on it if two put it in opposite orders, each by more than any stated margin, and it's otherwise too close to tell if one is within that margin. Signs are counted likewise. A percentage is null where the mean size is within the margin. Agreement between methods doesn't show that they're right.", "quantities": [{"quantity": "the least kick that takes it off, in eV", "methods_and_checks": ["Molecular dynamics in r²SCAN in VASP, on few k-points, with each threshold found to within 3%. Where surfaces are compared, each has one site, chosen for its few bonds to the host, and beside a foreign atom if any is. It needn't be the easiest site. A group's atoms all get the same velocity, and the threshold for a recoil of just one of them could be quite different. A sample was searched again in other functionals. Three thresholds in r²SCAN were checked against electron-beam damage. A threshold's largest part is the energy to free an atom, which was checked by 24 elements' cohesive energies, without zero-point or spin–orbit terms. In r²SCAN those are a mean of 0.36 eV (6%) off, and the differences between elements 0.51 eV (25%), of which 94% have the right sign. The three thresholds meet the marks that were set beforehand, and those differences miss theirs, of 20%. Neither check has a surface of this sort, so it's unchecked."], "members": [{"member": "Cl from atom 103, with 1 bond to Si", "r²SCAN": 5.87, "PBEsol": 6.22, "RPBE": 5.45}, {"member": "O from atom 84, with 2 bonds to Si", "r²SCAN": 11.0}, {"member": "Si from atom 52, with 4 bonds to O", "note": "SiCl₂ leaves. It probably has to squeeze past another atom.", "r²SCAN": 27.1}, {"member": "SiCl from atom 80, with 3 bonds to O", "note": "A weaker kick tears the group apart, so this doesn't show how strongly its leading atom is held. Its own record lists doubts.", "r²SCAN": 38.0}]}, {"quantity": "the frozen removal energy, in eV", "methods_and_checks": ["In VASP, on few k-points. The energy to take the kicked atoms far away with every atom frozen, theirs and the slab's, as single points on the r²SCAN structure. The slab and the free atoms are each neutral, and each the lowest that a few starting spins led to. The other methods start from r²SCAN's electronic states, and only rVV10 has long-range dispersion. Nothing relaxes, so it's more than a desorption energy. It can't be measured."], "members": [{"member": "Cl from atom 103, with 1 bond to Si", "r²SCAN": 5.02, "r²SCAN+rVV10": 5.12, "PBEsol": 5.26, "RPBE": 4.69, "HSE06": 5.0}, {"member": "O from atom 84, with 2 bonds to Si", "r²SCAN": 9.39, "r²SCAN+rVV10": 9.45, "PBEsol": 9.56, "RPBE": 8.63, "HSE06": 9.16}, {"member": "Si from atom 52, with 4 bonds to O", "r²SCAN": 21.48, "r²SCAN+rVV10": 21.63, "PBEsol": 21.7, "RPBE": 19.86, "HSE06": 21.44}, {"member": "SiCl from atom 80, with 3 bonds to O", "note": "Its own record lists doubts.", "r²SCAN": 15.79, "r²SCAN+rVV10": 16.02, "PBEsol": 15.9, "RPBE": 14.32, "HSE06": 15.65}], "agreement": {"margin": 0.1, "all methods": {"on_each_member's_sign": {"agree": 4, "disagree": 0}, "on_each_pair's_order": {"agree": 6, "disagree": 0}}, "r²SCAN+rVV10 against r²SCAN": {"on_each_member's_sign": {"agree": 4, "disagree": 0}, "on_each_pair's_order": {"agree": 6, "disagree": 0}, "mean_difference": 0.135, "mean_absolute_difference_as_percent_of_the_mean_size": 1.0, "mean_absolute_difference_in_changes_between_members_as_percent_of_their_mean_size": 1.0}, "PBEsol against r²SCAN": {"on_each_member's_sign": {"agree": 4, "disagree": 0}, "on_each_pair's_order": {"agree": 6, "disagree": 0}, "mean_difference": 0.185, "mean_absolute_difference_as_percent_of_the_mean_size": 1.4, "mean_absolute_difference_in_changes_between_members_as_percent_of_their_mean_size": 0.8}, "RPBE against r²SCAN": {"on_each_member's_sign": {"agree": 4, "disagree": 0}, "on_each_pair's_order": {"agree": 6, "disagree": 0}, "mean_difference": -1.04, "mean_absolute_difference_as_percent_of_the_mean_size": 8.1, "mean_absolute_difference_in_changes_between_members_as_percent_of_their_mean_size": 8.2}, "HSE06 against r²SCAN": {"on_each_member's_sign": {"agree": 4, "disagree": 0}, "on_each_pair's_order": {"agree": 6, "disagree": 0}, "mean_difference": -0.107, "mean_absolute_difference_as_percent_of_the_mean_size": 0.8, "mean_absolute_difference_in_changes_between_members_as_percent_of_their_mean_size": 1.3}}}]}